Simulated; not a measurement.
{"formula": "ZrNbZn17", "space_group": "R3m", "property": "relaxed structure and formation energy", "method": {"name": "r²SCAN", "program": "dft", "known_error": "On alloys and other crystals with few anions or none in our tests, it missed measured formation enthalpies by 0.05 eV per atom and volumes by 1.5% on average. Its competing phases and elements may have used any of our builds. Put on one zero, their energies agreed within 0.13 meV per atom in nine of ten, but about one magnetic run in fifty ended in another state."}, "notes": ["A learned potential took the relaxation's first steps, and DFT finished it. No distortion of lower symmetry was looked for, except any that an order of spins or orbitals brings, so the crystal may be unstable against one.", "The hull is built from a list of measured and predicted phases of these elements, in the same method. Most of those were relaxed by a learned potential and then loosely by DFT, which in a few left the potential's cell as it was.", "In our tests the cohesive energies of 22 transition metals missed by 0.4 eV per atom on average, and a compound carries its elements' errors in proportion.", "The states at the Fermi level are averaged over about 0.1 eV.", "A label such as Zn1 counts that element's sites, in the structure's order.", "The formation energy is relative to ω-Zr (lower in r²SCAN than its usual form), bcc Nb and hcp Zn.", "Our list of phases has no other structure of this formula, so none was compared."], "caution": "Some of these results are doubtful; see the notes after them.", "values": {"formation_energy_eV_per_atom": -0.096, "energy_above_hull_meV_per_atom": 52, "cohesive_energy_eV_per_atom": 2.05, "band_gap_eV": 0.0, "states_at_fermi_level_per_eV_per_atom": 0.28, "unenhanced_sommerfeld_coefficient_mJ_per_K2_per_mol_of_atoms": 0.67, "density_g_per_cm3": 7.82, "volume_Å3_per_atom": 14.48, "magnetic_order": "antiferromagnetic", "kind_of_order_is_decided_in_this_method": false, "net_moment_μB_per_formula_unit": 0.0, "dimensions_of_bonding": 3, "is_polar": true, "nearest_neighbours_Å": {"Zn–Zn": 2.44, "Nb–Zn": 2.88, "Zr–Zn": 3.01}, "neighbours": {"Zr": "19 Zn at 3.01 to 3.31 Å", "Nb": "13 Zn at 2.88 to 3.13 Å", "Zn1": "13 Zn at 2.57 to 2.96 Å and 1 Nb at 2.88 Å", "Zn2": "13 Zn at 2.57 to 2.92 Å and 1 Zr at 3.01 Å", "Zn3": "9 Zn at 2.44 to 2.71 Å, 1 Zr at 3.11 Å and 1 Nb at 3.13 Å", "Zn4": "10 Zn at 2.50 to 2.68 Å and 1 Zr at 3.21 Å", "Zn5": "9 Zn at 2.44 to 2.88 Å, 1 Nb at 3.04 Å and 2 Zr at 3.27 and 3.31 Å [distorted icosahedron]", "Zn6": "10 Zn at 2.50 to 2.96 Å, 1 Nb at 3.00 Å and 1 Zr at 3.04 Å"}, "lowest_mixture_of_other_formulas": [{"formula": "ZrZn12", "space_group": "I4/mmm", "share_of_atoms": 0.684, "formation_energy_eV_per_atom": -0.151, "structure_is_from": "Alexandria"}, {"formula": "NbZn3", "space_group": "Pm-3m", "share_of_atoms": 0.178, "formation_energy_eV_per_atom": -0.203, "structure_is_from": "the Materials Project"}, {"formula": "NbZn16", "space_group": "Cmcm", "share_of_atoms": 0.138, "formation_energy_eV_per_atom": -0.055, "structure_is_from": "the Materials Project"}], "energy_above_that_mixture_meV_per_atom": 52}, "structure": {"cell": {"a": 8.66, "c": 12.711}, "sites": [["Zr", "3a", 0, 0, -0.0012], ["Nb", "3a", 0, 0, 0.3336], ["Zn", "3a", 0, 0, 0.5598], ["Zn", "3a", 0, 0, 0.7618], ["Zn", "9b", 0.1655, 0.8345, 0.1469], ["Zn", "9b", 0.1714, 0.8286, 0.5003], ["Zn", "9b", 0.1785, 0.8215, 0.8462], ["Zn", "18c", 0.0297, 0.3598, 0.3312]], "relaxed_in": "r²SCAN", "before_relaxation": {"source": "a calculated one from the Alexandria database", "space_group": "R3m", "cell": {"a": 8.788, "c": 12.892}, "sites": [["Zr", "3a", 0, 0, 0], ["Nb", "3a", 0, 0, 0.3339], ["Zn", "3a", 0, 0, 0.5589], ["Zn", "3a", 0, 0, 0.7613], ["Zn", "9b", 0.1698, 0.8302, 0.1444], ["Zn", "9b", 0.1758, 0.8242, 0.5023], ["Zn", "9b", 0.1851, 0.8149, 0.8475], ["Zn", "18c", 0.0309, 0.3608, 0.3317]]}}, "notes_on_the_results": {"notes": ["The magnetic order is undecided, since the lowest states are too close to rank with confidence. Only some starts reach its moments, and DFT often gives such a metal moments that the real one lacks, so this one's may not be real."]}, "run_times": {"relaxation_and_ground_state": ["The learned potential PET-MAD, first guess at the structure, which DFT may not use (19 atoms): 11 s on 4 vCPUs (Intel Xeon).", "r²SCAN single point, 6 runs (19 atoms): from 29 s (128 k-points, light settings) to 1.9 min (112 k-points, spin-polarised, light settings) on 4 vCPUs (Intel Xeon), summing to 6.6 min.", "r²SCAN single point, 6 runs: from 15 s (19 atoms, 400 k-points) to 2.0 min (38 atoms, 64 k-points, spin-polarised, light settings) on 16 vCPUs, summing to 6.4 min.", "r²SCAN relaxation, 2 runs (19 atoms, 175 k-points, spin-polarised, 5 steps): 47 s to 1.9 min each on 16 vCPUs (Intel Xeon).", "r²SCAN single point with band energies (38 atoms, 200 k-points, bands at 60 k-points, spin-polarised): 3.4 min on 16 vCPUs (Intel Xeon).", "Together these used 3.8 vCPU-hours."]}}